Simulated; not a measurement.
{"material": "amorphous Ta₅₀N₂₈B₂₂", "nominal_atomic_percent": {"B": 22.0, "N": 28.0, "Ta": 50.0}, "how_its_cells_were_made": "The learned potential PET-MAD-S 1.6 cooled 6 melts of about 100 atoms (starting temperature 4400 to 4500 K) at 120 K/ps, with its pressure corrected to DFT's, to 45% of their starting temperature, and then to 300 K in a few ps. VASP, in r²SCAN at one k-point, without spin, then relaxed each glass's atoms and volume at 0 K. Springs keep nitrogen atoms from pairing while a cell is hot, so a real melt might lose that nitrogen as gas. So fast a quench leaves more disorder than a real glass has, and the composition may really crystallise or unmix.", "cell": "Number 2 of 6. One cell's values scatter about the glass's.", "atoms_in_the_cell": {"B": 22, "N": 28, "Ta": 50}, "structure": {"method": "A learned potential's quench, relaxed in r²SCAN by VASP.", "cubic_cell_side_angstrom": 10.709, "positions_angstrom": {"B": [[9.38, 4.6, 8.49], [4.36, 8.34, 10.48], [3.99, 6.6, 10.57], [9.07, 4.58, 6.84], [2.54, 2.38, 10.41], [0.89, 8.92, 7.47], [5.52, 7.62, 6.24], [3.93, 7.1, 6.86], [1.81, 3.82, 0.33], [10.35, 3.24, 9.12], [10.11, 0.35, 1.92], [3.68, 3.47, 0.33], [2.98, 3.54, 7.57], [5.97, 9.31, 5.86], [7.82, 7.65, 2.21], [6.45, 6.0, 6.14], [7.36, 5.64, 4.73], [5.99, 10.63, 7.02], [8.05, 8.81, 0.92], [1.56, 1.31, 3.95], [9.5, 1.8, 9.13], [0.36, 1.75, 2.6]], "N": [[8.73, 7.51, 6.45], [8.36, 9.88, 4.24], [4.24, 8.96, 9.11], [5.71, 2.02, 4.75], [9.97, 5.58, 3.23], [9.21, 5.14, 0.78], [5.12, 5.4, 2.33], [3.1, 0.6, 7.88], [10.19, 0.31, 6.3], [4.58, 0.58, 10.4], [0.2, 7.77, 4.55], [1.29, 6.02, 8.59], [7.41, 0.91, 2.05], [4.57, 1.56, 2.33], [6.78, 5.85, 9.67], [0.8, 2.66, 6.37], [1.83, 4.27, 3.12], [2.93, 9.71, 5.26], [6.96, 3.59, 1.61], [8.59, 2.12, 4.71], [1.73, 8.77, 10.19], [1.15, 5.47, 5.39], [5.87, 3.14, 7.38], [3.08, 7.15, 3.87], [4.05, 4.37, 4.81], [7.92, 10.23, 9.04], [10.22, 7.21, 10.2], [0.82, 8.39, 2.08]], "Ta": [[8.26, 6.81, 10.64], [10.14, 7.24, 8.1], [2.6, 10.58, 9.92], [3.15, 5.23, 1.68], [9.61, 6.07, 5.22], [7.32, 7.86, 4.62], [4.51, 2.36, 9.22], [4.12, 9.52, 7.11], [6.84, 9.79, 2.53], [2.95, 4.92, 9.39], [1.21, 6.33, 3.48], [7.13, 4.53, 8.18], [10.7, 4.12, 2.0], [0.13, 5.19, 10.16], [5.0, 6.11, 4.26], [4.45, 8.74, 4.09], [0.34, 1.7, 0.26], [7.2, 1.48, 8.16], [2.28, 3.36, 5.0], [10.56, 9.04, 0.21], [5.66, 4.76, 0.31], [8.03, 5.35, 2.6], [6.07, 1.76, 0.8], [9.5, 2.26, 6.81], [6.07, 9.84, 9.91], [9.73, 8.81, 2.95], [5.42, 7.02, 8.7], [8.7, 2.31, 2.58], [3.87, 0.77, 4.2], [5.23, 3.36, 3.19], [7.48, 8.8, 7.53], [7.23, 3.58, 5.53], [4.54, 4.77, 6.76], [1.57, 0.36, 6.15], [10.04, 0.63, 4.27], [9.9, 10.43, 8.32], [4.37, 1.78, 6.65], [1.53, 10.41, 2.4], [2.59, 2.48, 2.14], [0.7, 4.65, 7.14], [8.47, 3.41, 10.48], [2.02, 7.91, 5.74], [4.24, 10.29, 1.57], [5.62, 7.41, 1.49], [9.97, 9.02, 5.8], [8.44, 0.35, 0.2], [2.5, 7.63, 8.7], [2.55, 7.96, 1.16], [1.53, 2.09, 8.39], [7.09, 0.58, 5.2]]}}, "density": {"method": "The volume that VASP's r²SCAN gave after the learned potential's quench.", "known_error": "Against 31 measured amorphous metals it was 3% high on average, and its root-mean-square error in a change was 9%.", "g_per_cm3": 13.1}, "resistivity": {"method": "Calculated by the Kubo–Greenwood formula, in r²SCAN without spin, by our plane-wave PAW DFT code, at 500 eV on a shifted 3×3×3 mesh. The formula's delta function is broadened to a half-width of 0.1 eV at 1/e of its height. The conductivity is averaged over the axes. The structure is VASP's relaxed one, with no thermal motion, so the temperature enters only by the Fermi function. Spin–orbit coupling, localisation beyond the cell, and a real sample's impurities, voids and surfaces are left out.", "known_error": "It narrowly missed our bar on 93 measured amorphous metals with under 40% of Mn, Fe and Co. It was about 10% low on average, and the root-mean-square error of the logarithm was 26% (32% among films), against 53% for one constant. By a split made afterwards, the 71 that are based on transition metals give 21% against 28%, with 83% of clearly different pairs in the right order, where our bar is 85%. All ten that measure over 300 µΩ cm came out at 0.4 to 0.7 of that. Only one of the 93 held nitrogen, and none was a boride or phosphide of an early transition metal.", "cautions": ["Some of these results are doubtful; see the notes after them."], "at_300_k_microohm_cm": 266.0, "at_other_broadenings_microohm_cm": {"0.05 eV": 364.0, "0.2 eV": 234.0, "0.4 eV": 221.0}, "notes_on_the_results": {"cautions": ["In this cell, the program found no broadening at which the conductivity is level at 300 K.", "Halving or doubling the broadening changes it by over a fifth, so it isn't converged.", "The ten checked alloys that were calculated at over 200 µΩ cm came out at 0.5 to 1.4 of their measured values, and mostly too low."]}}, "density_of_states": {"method": "Our sums over the same levels, in r²SCAN without spin, by our plane-wave PAW DFT code, each broadened by exp(−x²/s²) with s = 0.15 eV, and counting both spins.", "known_error": "It wasn't checked against measurements. A measured Sommerfeld coefficient is larger than the bare one, by the electrons' coupling to vibrations and spins.", "at_the_fermi_level_per_ev_and_atom": 0.31}, "run_times": ["r²SCAN ground state and Kubo–Greenwood sums in our DFT code (100 atoms): 126 s on 16 vCPUs (AMD EPYC)."]}